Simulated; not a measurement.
{"formula": "FrNiPdF5", "space_group": "Imma", "property": "altermagnetism and spin splitting", "method": {"name": "r²SCAN+U (U = 2.4 eV on Ni)", "program": "dft", "known_error": "Its classing of a given order agreed with a second analysis for all 137 antiferromagnets in our tests, and r²SCAN overstated the largest splitting by 40% in the one metal that we set against photoemission (Yang et al., arXiv:2405.12575)."}, "notes": ["The remaining notes are on the crystal's structure and ground state.", "Nearly all the compounds of Fr from which the hull is built are copies of like elements' compounds, so a missing competing phase is likelier than usual.", "In our tests on five chlorides and bromides, the gap in r²SCAN with a U was up to 1.5 eV too narrow. We have tested no fluoride, whose gap may be several eV too narrow.", "r²SCAN+U can choose the wrong magnetic order, or give one to a crystal that really has none."], "values": {"is_altermagnet": true, "largest_spin_moment_within_a_sphere_μB": 1.74, "wave_type": "d", "mean_splitting_in_the_top_1_eV_of_filled_states_eV": 0.023, "mean_splitting_in_the_bottom_1_eV_of_empty_states_eV": 0.036, "largest_splitting_in_those_filled_states_eV": 0.162, "is_clearly_below_other_sorts_of_order": true, "best_other_order_less_best_altermagnet_meV_per_magnetic_atom": 1.0}, "structure": {"cell": {"a": 6.677, "b": 7.549, "c": 10.549}, "sites": [["Fr", "4e", 0, 0.25, 0.6212], ["Ni", "4a", 0, 0, 0], ["Pd", "4c", 0.25, 0.25, 0.25], ["F", "4e", 0, 0.25, 0.9318], ["F", "16j", 0.221, 0.0635, 0.1205]], "relaxed_in": "r²SCAN+U (U = 2.4 eV on Ni)", "starting_structure": "a guess, made by putting other elements into another crystal's structure, with its cell estimated from like compounds, by learned potentials and a fit to DFT's volumes"}, "ground_state": {"method": "r²SCAN+U", "program": "dft", "energy_above_hull_meV_per_atom": 0, "magnetic_order": "antiferromagnetic"}, "notes_on_the_results": {"notes": ["In the calculated order, spins are opposed in all of the Ni–Ni pairs at 3.77 Å. The real crystal's pattern can be another.", "It is an altermagnet, of d-wave type. No translation or inversion takes one spin's atoms to the other's, but a twofold rotation does. So the two spins' bands are split, with a sign that changes across two surfaces through Γ. Of the orders that were searched, the best that isn't an altermagnet lies 1 meV per Ni higher. That compares the best order of each sort on the structure and k-points of the search's rougher runs, and so leaves out what each gains by relaxing. An order that alternates from cell to cell is no altermagnet. For each of the 4 distinct ways to double the cell, the one that is most like this order was also run, with no atom moved from this order's own relaxed structure. The lowest of those, which alternates across the (101) planes, lies 1.1 meV per Ni higher. The energy that is given for the best other order counts the lowest of the doubled cells too.", "The splittings leave out spin–orbit coupling, and are between each band and the same band of the other spin at its k-point. A mean splitting is over a mesh of 251 k-points that is skewed to keep off the planes where symmetry allows no splitting. The largest splitting found in the top 1 eV of the filled states is 0.16 eV, between −0.97 and −0.81 eV from the valence top, at the zone-boundary point k = (0, 0.5, 0.5). Bands are paired in order of energy, which understates a splitting where they cross. Here k is in the reciprocal axes of the conventional cell."]}, "run_times": {"this_property": ["r²SCAN+U single point with band energies (16 atoms, 144 k-points, bands at 125 k-points, spin-polarised): 77 s on 16 vCPUs (Intel Xeon).", "r²SCAN+U single point, 5 runs (spin-polarised): from 45 s to 1.8 min (both of those: 32 atoms, 64 k-points) on 16 vCPUs (Intel Xeon), summing to 6.2 min.", "Together these used 2.0 vCPU-hours."]}}